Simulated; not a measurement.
{"material": "AlN with Mg on 4.17% of the cation sites and Zr on 4.17% of the cation sites, stress-free", "wanted": "its permittivity, stiffness and piezoelectric constants", "series": ["AlN with 2 Mg on cation sites and 2 X on cation sites, in a cell of 48 formula units, stress-free: the element X changes", "Wurtzites with 2 Mg on cation sites and 2 Zr on cation sites, in a cell of 48 formula units, stress-free: the host changes", "AlN with 2 X on cation sites and 2 Zr on cation sites, in a cell of 48 formula units, stress-free: the element X changes", "AlN with n Mg on cation sites and n Zr on cation sites, in a cell of 48 formula units, stress-free: the number n changes"], "method": "Plane-wave PAW DFT in our DFT code, at 0 K, in a neutral periodic cell of 48 formula units, Al44Mg2Zr2N48, with a smooth cutoff centred at 570 eV (510 in HSE06). Structures were searched with the learned potential PET-MAD, and relaxed on the forces of r²SCAN+rVV10. The cations are in one fixed quasi-random arrangement. The cell's a and c are relaxed, and it keeps its hexagonal shape. Values in r²SCAN, PBEsol, LDA and HSE06 are each relaxed again in that functional, on its own lattice. Gaps are between the last filled and the first empty level on four k-points that include Γ, after a search for lower electronic states. Optical permittivities and Born charges are by perturbation theory, on k-points that our DFT code refines. The ions' harmonic response, the stiffness and the Berry phases are by finite differences on the k-point (¼, ¼, ¼), and in HSE06 on those four points.", "definitions": "Permittivities are relative and at fixed strain, stiffnesses are at fixed field, and piezoelectric constants are the proper ones. All are those of one domain, with no part from moving walls, hopping defects or a change of phase. Axis 3 is c, from a cation to the anion that it bonds along c, and the tensors are averaged about it. d33f = e33/C33 and e31f = e31 − e33·C13/C33 are a clamped film's, kt² = e33²/(e33² + ε₀·ε33·C33), and the sound speed is the longitudinal one at open circuit. The effective polar frequency is that at which one vibration with all the Born charges' strength would give the ions' part of the permittivity. The shifts are means along axis 3, for a field or a strain along it, and linearity is tested only there. Coordinations are Hoppe's effective ones.", "known_errors": ["Mean errors of r²SCAN+rVV10 against measurements at room temperature, with marks that were set beforehand: undoped wurtzites' stiffness, 5% on 15 values (mark 10%); undoped wurtzites' piezoelectric constants, 17% on 6 values (mark 20%); undoped wurtzites' static permittivity, 8% on 5 values (mark 15%); AlScN's stiffness, 5% on 14 values (mark 10%) and 8% on 6 changes with doping (mark 50%); AlScN's piezoelectric constants e, 10% on 11 values (mark 20%) and 22% on 2 changes with doping (mark 50%); AlScN's piezoelectric constants d, 13% on 7 values (mark 30%); d33 in wurtzite alloys other than AlScN, 57% on 4 values (mark 30%), which misses; their gain in d33, 37% on 6 changes with doping (mark 50%); AlN alloys' coupling, 36% on 7 values (mark 30%) and 65% on 2 changes with doping (mark 50%), which misses; AlN alloys' sound speed, 6% on 5 values (mark 7%) and 20% on 3 changes with doping (mark 50%); AlN alloys' static permittivity, 19% on 8 values (mark 20%); wurtzites' optical permittivity, 12% on 11 values (mark 10%) and 37% on 5 changes with doping (mark 50%), which misses.", "For AlN and its alloys alone, the sizes were off by these amounts: static permittivity −35 to +15% (9 values); constants e −13 to +24% (14 values); constants d −22 to +28% (9 values); coupling −4 to +94% (7 values); stiffness −16 to +14% (19 values); optical permittivity −6 to −3% (3 values).", "Most alloys' measured values are films' or resonators', and laboratories differ by up to about half, so that error may not all be the method's. Strained films, GaN's piezoelectric constants and hosts other than AlN, GaN and ZnO weren't checked against measurements.", "Against denser k-meshes, in three alloys, the semilocal permittivities, stiffnesses and e33 moved by 0.2% at most, and the shears' e by under 2%.", "In 8 polar cells VASP, along our DFT code's patterns of shifts, differed on average by 12.6% in the ions' part of ε33, 1.2% in e33 and 0.3% in C33.", "In 12 nitride alloys, the standard deviation between two or three quasi-random arrangements was 0 to 8% in e33, 1 to 12% in d33f and 0 to 5% in ε33."], "phases": {"wurtzite": {"static_permittivity_33": {"r²SCAN+rVV10": 9.97, "r²SCAN": 9.99, "PBEsol": 10.67, "LDA": 10.41, "HSE06": 9.97}, "static_permittivity_11": {"r²SCAN+rVV10": 8.13, "r²SCAN": 8.16, "PBEsol": 8.65, "LDA": 8.45, "HSE06": 8.08}, "optical_permittivity_33": {"r²SCAN+rVV10": 4.58, "r²SCAN": 4.56, "PBEsol": 5.0, "LDA": 4.9, "HSE06": 4.47}, "optical_permittivity_11": {"r²SCAN+rVV10": 4.36, "r²SCAN": 4.35, "PBEsol": 4.74, "LDA": 4.65, "HSE06": 4.27}, "e33_C_per_m2": {"r²SCAN+rVV10": 1.72, "r²SCAN": 1.66, "PBEsol": 1.8, "LDA": 1.88, "HSE06": 1.75}, "e31_C_per_m2": {"r²SCAN+rVV10": -0.63, "r²SCAN": -0.61, "PBEsol": -0.67, "LDA": -0.7, "HSE06": -0.63}, "e15_C_per_m2": {"r²SCAN+rVV10": -0.32, "r²SCAN": -0.31, "PBEsol": -0.34, "LDA": -0.36, "HSE06": -0.32}, "d33_pm_per_V": {"r²SCAN+rVV10": 6.8, "r²SCAN": 6.6, "PBEsol": 8.1, "LDA": 8.1, "HSE06": 7.1}, "d31_pm_per_V": {"r²SCAN+rVV10": -2.7, "r²SCAN": -2.6, "PBEsol": -3.2, "LDA": -3.2, "HSE06": -2.8}, "d15_pm_per_V": {"r²SCAN+rVV10": -2.8, "r²SCAN": -2.7, "PBEsol": -3.3, "LDA": -3.4, "HSE06": -2.8}, "d33f_pm_per_V": {"r²SCAN+rVV10": 5.04, "r²SCAN": 4.89, "PBEsol": 5.77, "LDA": 5.76, "HSE06": 5.18}, "e31f_C_per_m2": {"r²SCAN+rVV10": -1.21, "r²SCAN": -1.15, "PBEsol": -1.32, "LDA": -1.39, "HSE06": -1.23}, "thickness_coupling_kt2_percent": {"r²SCAN+rVV10": 8.9, "r²SCAN": 8.4, "PBEsol": 9.9, "LDA": 10.5, "HSE06": 9.3}, "C33_GPa": {"r²SCAN+rVV10": 341, "r²SCAN": 341, "PBEsol": 312, "LDA": 326, "HSE06": 337}, "C11_GPa": {"r²SCAN+rVV10": 379, "r²SCAN": 378, "PBEsol": 352, "LDA": 368, "HSE06": 379}, "C12_GPa": {"r²SCAN+rVV10": 141, "r²SCAN": 138, "PBEsol": 137, "LDA": 145, "HSE06": 142}, "C13_GPa": {"r²SCAN+rVV10": 114, "r²SCAN": 111, "PBEsol": 113, "LDA": 119, "HSE06": 115}, "C44_GPa": {"r²SCAN+rVV10": 115, "r²SCAN": 115, "PBEsol": 104, "LDA": 109, "HSE06": 115}, "sound_speed_along_c_km_per_s": {"r²SCAN+rVV10": 10.49, "r²SCAN": 10.48, "PBEsol": 10.13, "LDA": 10.27, "HSE06": 10.45}, "gap_eV": {"r²SCAN+rVV10": 4.15, "r²SCAN": 4.17, "PBEsol": 3.63, "LDA": 3.63, "HSE06": 5.04}, "lattice_constants_A": {"r²SCAN+rVV10": [3.138, 4.992], "r²SCAN": [3.141, 5.0], "PBEsol": [3.147, 4.999], "LDA": [3.122, 4.959], "HSE06": [3.139, 4.986]}, "what_explains_them_in_r²SCAN+rVV10": {"c_over_a": 1.591, "mean_u": 0.3835, "least_and_most_buckling_of_a_column_A": [0.48, 0.62], "volume_per_cation_site_A3": 21.28, "density_g_per_cm3": 3.399, "by_element": {"Al": {"coordination": 4.0, "bond_A": 1.893, "bader_charge_e": 2.5, "born_charge_11_33_e": [2.55, 2.71], "shift_against_N_pm_per_MV_per_cm": 0.22, "shift_against_N_pm_per_percent_of_strain": 0.94}, "Mg": {"coordination": 4.0, "bond_A": 2.042, "bader_charge_e": 1.69, "born_charge_11_33_e": [1.84, 1.94], "shift_against_N_pm_per_MV_per_cm": 0.23, "shift_against_N_pm_per_percent_of_strain": 1.49}, "Zr": {"coordination": 4.0, "bond_A": 2.049, "bader_charge_e": 2.31, "born_charge_11_33_e": [3.67, 4.14], "shift_against_N_pm_per_MV_per_cm": 0.38, "shift_against_N_pm_per_percent_of_strain": 2.5}, "N": {"coordination": 3.9, "bond_A": 1.901, "bader_charge_e": -2.46, "born_charge_11_33_e": [-2.57, -2.74]}}, "largest_shear_stress_that_the_held_shape_leaves_GPa": 0.3, "effective_polar_frequency_11_33_per_cm": [659, 587], "ions'_part_of_the_permittivity_33": {"linear": 5.39, "between fields of ±1 MV/cm": 5.39}, "with_the_ions_clamped": {"e33_C_per_m2": -0.45, "C33_GPa": 449}, "ions'_part_of_e33_C_per_m2": {"linear": 2.17, "between strains of ±0.5%": 2.17}}}}, "changes": {"from": "AlN, stress-free", "the wurtzite phase's static permittivity along c": {"r²SCAN+rVV10": 0.82, "r²SCAN": 0.82, "PBEsol": 0.88, "LDA": 0.88, "HSE06": 0.82, "methods_agree_on_the_sign": "yes"}, "the wurtzite phase's e33, in C/m²": {"r²SCAN+rVV10": 0.21, "r²SCAN": 0.2, "PBEsol": 0.21, "LDA": 0.24, "HSE06": 0.22, "methods_agree_on_the_sign": "yes"}, "the wurtzite phase's d33 with its plane clamped, in pm/V": {"r²SCAN+rVV10": 1.12, "r²SCAN": 1.08, "PBEsol": 1.29, "LDA": 1.33, "HSE06": 1.16, "methods_agree_on_the_sign": "yes"}, "the wurtzite phase's thickness coupling kt², in %": {"r²SCAN+rVV10": 2.1, "r²SCAN": 2.0, "PBEsol": 2.3, "LDA": 2.6, "HSE06": 2.2, "methods_agree_on_the_sign": "yes"}, "the wurtzite phase's C33, in GPa": {"r²SCAN+rVV10": -43, "r²SCAN": -43, "PBEsol": -42, "LDA": -45, "HSE06": -44, "methods_agree_on_the_sign": "yes"}}, "r²SCAN+rVV10_structure_of_the_wurtzite_phase": {"cell_A": [[9.413, 0.0, 0.0], [0.0, 10.869, 0.0], [0.0, 0.0, 9.984]], "fractional_positions": {"Al": "0.0002 0.0014 0.9996; 0.1665 0.2493 0.9989; 0.0012 0.1663 0.2502; 0.1607 0.4140 0.2455; 0.9993 0.9992 0.5004; 0.1637 0.2462 0.5007; 0.0000 0.1668 0.7496; 0.1637 0.4159 0.7539; 0.9987 0.5002 0.9994; 0.1649 0.7509 0.9996; 0.0049 0.6667 0.2517; 0.1644 0.9181 0.2503; 0.9939 0.4991 0.5029; 0.1619 0.7564 0.5015; 0.0008 0.6660 0.7500; 0.1664 0.9183 0.7520; 0.3322 0.0012 0.9986; 0.4997 0.2482 0.0004; 0.3314 0.1682 0.2505; 0.5030 0.4078 0.2440; 0.5033 0.2432 0.5006; 0.3342 0.1641 0.7499; 0.3334 0.4997 0.0039; 0.4961 0.7532 0.9938; 0.3276 0.6727 0.2470; 0.4980 0.9229 0.2508; 0.5019 0.7574 0.5061; 0.3300 0.6696 0.7528; 0.4988 0.9197 0.7514; 0.6674 0.0005 0.9993; 0.8337 0.2485 0.9992; 0.6681 0.1643 0.2498; 0.8372 0.4106 0.2511; 0.6689 0.9984 0.5004; 0.8334 0.2476 0.5006; 0.6660 0.1646 0.7490; 0.8344 0.4156 0.7507; 0.6670 0.4952 0.9957; 0.8382 0.7532 0.9947; 0.8374 0.9225 0.2513; 0.6745 0.4968 0.5073; 0.8364 0.7522 0.5056; 0.6687 0.6669 0.7522; 0.8345 0.9186 0.7503", "Mg": "0.3326 0.0018 0.4984; 0.5011 0.4132 0.7535", "Zr": "0.3331 0.4984 0.4910; 0.6667 0.6682 0.2438", "N": "0.0006 0.0029 0.1892; 0.1650 0.2503 0.1885; 0.9984 0.1647 0.4410; 0.1493 0.4109 0.4355; 0.9999 0.0009 0.6916; 0.1663 0.2508 0.6921; 0.0001 0.1670 0.9400; 0.1662 0.4174 0.9452; 0.9975 0.5015 0.1903; 0.1644 0.7509 0.1893; 0.9989 0.6645 0.4429; 0.1537 0.9135 0.4362; 0.9999 0.4994 0.6927; 0.1648 0.7518 0.6921; 0.0005 0.6659 0.9401; 0.1648 0.9162 0.9436; 0.3309 0.0019 0.1918; 0.5010 0.2439 0.1906; 0.3320 0.1816 0.4364; 0.5182 0.4102 0.4365; 0.3316 0.9982 0.7038; 0.5004 0.2376 0.6872; 0.3326 0.1677 0.9423; 0.4979 0.4160 0.9580; 0.3330 0.5009 0.2030; 0.4867 0.7578 0.1840; 0.3337 0.6819 0.4376; 0.5130 0.9131 0.4366; 0.3213 0.5061 0.6935; 0.4998 0.7501 0.6964; 0.3313 0.6664 0.9434; 0.5009 0.9184 0.9423; 0.6685 0.9987 0.1896; 0.8348 0.2474 0.1905; 0.6702 0.1633 0.4396; 0.8342 0.4142 0.4408; 0.6683 0.9978 0.6916; 0.8333 0.2494 0.6911; 0.6672 0.1664 0.9408; 0.8347 0.4150 0.9412; 0.6705 0.4878 0.1876; 0.8476 0.7577 0.1867; 0.6675 0.6656 0.4511; 0.8342 0.9153 0.4415; 0.6780 0.5052 0.6929; 0.8350 0.7517 0.6951; 0.6674 0.6671 0.9495; 0.8341 0.9183 0.9405"}}, "run_times": ["one phase's search with PET-MAD, and its r²SCAN+rVV10 relaxations in our DFT code (96 atoms): 138 s on 4 vCPUs (AMD EPYC).", "one phase's search with PET-MAD, and its r²SCAN+rVV10 relaxations in our DFT code (96 atoms): 149 s on 8 vCPUs (AMD EPYC).", "r²SCAN+rVV10 relaxations and responses to fields and strains, for 1 phase, in our DFT code (96 atoms): 724 s on 8 vCPUs (AMD EPYC).", "the phases relaxed again in r²SCAN, in our DFT code, with steps from PET-MAD (96 atoms): 50 s on 4 vCPUs (AMD EPYC).", "r²SCAN relaxations and responses to fields and strains, for 1 phase, in our DFT code (96 atoms): 425 s on 8 vCPUs (AMD EPYC).", "the phases relaxed again in PBEsol, in our DFT code, with steps from PET-MAD (96 atoms): 31 s on 4 vCPUs (AMD EPYC).", "PBEsol relaxations and responses to fields and strains, for 1 phase, in our DFT code (96 atoms): 323 s on 8 vCPUs (AMD EPYC).", "the phases relaxed again in LDA, in our DFT code, with steps from PET-MAD (96 atoms): 51 s on 4 vCPUs (AMD EPYC).", "LDA relaxations and responses to fields and strains, for 1 phase, in our DFT code (96 atoms): 307 s on 8 vCPUs (AMD EPYC).", "HSE06 relaxations and responses to fields and strains, for 1 phase, in our DFT code (96 atoms): 100 s on one H200."]}